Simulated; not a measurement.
{"formula": "Ba2(OH)2BrCl", "space_group": "P3m1", "property": "elastic stiffness", "method": {"name": "r²SCAN, from the stresses under strains of about 1% with the atoms relaxed, at 0 K", "program": "dft", "known_error": "In our tests of r²SCAN on semiconductors and insulators without moments, the bulk modulus was typically 6% from the measured one (167 crystals), and the shear modulus 4%, mostly too high (57)."}, "notes": ["The constants are the independent ones, in Voigt's notation, with x along a and y in the plane of a and b.", "The first three moduli are a polycrystal's, as Hill's means of Reuss's and Voigt's bounds, and they give the sound speeds and the Debye temperature. The hydrostatic bulk modulus is a single crystal's, in the limit of zero pressure. The minimum conductivity is Cahill's estimate of what vibrations alone would carry in the same solid fully disordered, at high temperature, and isn't the crystal's.", "An elastically stable crystal can still have unstable vibrations.", "The remaining notes are on the crystal's structure and ground state.", "The gap in r²SCAN is typically 20 to 30% too narrow, by our tests."], "values": {"bulk_modulus_GPa": 31.4, "shear_modulus_GPa": 10.9, "young_modulus_GPa": 29.3, "poisson_ratio": 0.34, "elastically_stable": true, "elastic_constants_GPa": {"C11": 53.6, "C12": 26.5, "C13": 17.0, "C33": 55.3, "C44": 6.3, "C14": 0.3}, "density_g_per_cm3": 3.84, "hydrostatic_bulk_modulus_GPa": 31.4, "bulk_modulus_bounds_GPa": [31.4, 31.5], "shear_modulus_bounds_GPa": [9.7, 12.0], "universal_anisotropy_index": 1.2, "bulk_over_shear_modulus": 2.89, "young_moduli_along_x_y_z_GPa": [39.0, 39.0, 48.1], "linear_compressibilities_along_x_y_z_per_TPa": [9.94, 9.94, 12.0], "longitudinal_sound_speed_km_per_s": 3.46, "transverse_sound_speed_km_per_s": 1.68, "mean_sound_speed_km_per_s": 1.89, "debye_temperature_K": 198, "minimum_lattice_thermal_conductivity_W_per_m_K": 0.47}, "structure": {"cell": {"a": 4.464, "c": 10.625}, "sites": [["Ba", "1a", 0, 0, 0], ["Ba", "1b", "1/3", "2/3", 0.4833], ["O", "1c", "2/3", "1/3", 0.4206], ["O", "1c", "2/3", "1/3", 0.9371], ["H", "1c", "2/3", "1/3", 0.3296], ["H", "1c", "2/3", "1/3", 0.8461], ["Br", "1a", 0, 0, 0.6849], ["Cl", "1b", "1/3", "2/3", 0.1827]], "relaxed_in": "r²SCAN", "starting_structure": "a calculated one from the Open Quantum Materials Database"}, "ground_state": {"method": "r²SCAN", "program": "dft", "energy_above_hull_meV_per_atom": 13, "magnetic_order": "none"}, "run_times": {"this_property": ["r²SCAN relaxation in a fixed cell for the elastic constants, 4 runs (8 atoms, 144 k-points): from 9 s (4 steps) to 17 s (5 steps) on 16 vCPUs (Intel Xeon), summing to 53 s.", "r²SCAN relaxation in a fixed cell for the elastic constants (8 atoms, 144 k-points, 3 steps): 24 s on 4 vCPUs (Intel Xeon).", "Together these used 16 vCPU-minutes."]}}